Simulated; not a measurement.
{"formula": "Sr2Ag4AuGa3", "space_group": "P-4m2", "property": "optical response and colour of a metal", "method": {"name": "r²SCAN", "program": "dft", "known_error": "In our tests on 21 metals, its reflectance near 633 nm missed the measured one by 4 percentage points in the median, but by 19 to 28 in copper, TiN and AuAl₂, and in an earlier test by 38 in VN."}, "notes": ["The spectrum is that of independent particles, without local fields or spin–orbit coupling. The free electrons' damping isn't calculated, but taken as 0.1 eV. The transitions between bands are smeared by 0.1 eV, and their lifetimes, which would smooth peaks and dips, are left out.", "A reflectance is a flat surface's at normal incidence, and the colour is that of its mirror reflection in daylight. They and ε are means over polarisations. The film is free-standing and has that mean ε, and the sunlight is AM1.5G. The sphere is far smaller than the wavelength, and a value for a range is a mean over photon energy.", "r²SCAN puts the filled d bands of Ag too high, so any transitions from them begin too low, in a true metal by some tenths of an eV.", "The lowest plasmon is taken as the first energy at which ε₁ rises through zero with an ε₂ under 2, or under 5 if that zero is sharp. The strongest peak of energy loss can lie far higher. Over 8 eV ε₁ often grazes zero, so the plasmon can be many eV wide, and another zero could have counted. Its energy hasn't been tested against measurement."], "structure": {"cell": {"a": 4.517, "c": 10.88}, "sites": [["Sr", "2g", 0, 0.5, 0.2544], ["Ag", "1a", 0, 0, 0], ["Ag", "1b", 0.5, 0.5, 0], ["Ag", "2g", 0, 0.5, 0.6422], ["Au", "1c", 0.5, 0.5, 0.5], ["Ga", "1d", 0, 0, 0.5], ["Ga", "2g", 0, 0.5, 0.8781]], "relaxed_in": "r²SCAN", "starting_structure": "a calculated one from the Alexandria database"}, "values": {"unscreened_plasma_energy_of_free_electrons_eV": 5.18, "least_unscreened_plasma_energy_over_polarisations_eV": 4.06, "polarisation_of_plasmon_and_onset": "across c", "lowest_plasmon_eV": 8.61, "interband_onset_eV": null, "reflectance_percent": {"450 nm": 65, "550 nm": 72, "633 nm": 71, "650 nm": 72}, "permittivity_at_633_nm": {"ε1": -13, "ε2": 12}, "interband_ε2": {"0.5 eV": 79, "0.75 eV": 54, "1 eV": 36, "1.25 eV": 28, "1.5 eV": 19, "2 eV": 11, "3 eV": 4.5, "5 eV": 4.6}, "plasmonic_quality_−ε1/ε2_at_633_nm": 1.0, "colour_CIELAB": {"L*": 88, "a*": -1, "b*": 5, "C*": 5}, "sunlight_absorbed_by_an_opaque_piece_percent": 26, "daylight_through_a_10_nm_film_percent": 37, "width_of_hyperbolic_range_eV": 0.0, "absorption_of_a_small_sphere_in_water_um2_per_um3": {"400 to 700 nm": 32, "700 to 1350 nm": 3.5}, "mean_interband_ε2_from_800_to_2500_nm": 40}, "ground_state": {"method": "r²SCAN", "program": "dft", "energy_above_hull_meV_per_atom": 90, "magnetic_order": "none"}, "notes_on_the_results": {"notes": ["The free electrons' plasma energy is 5.18 eV (5.7 across c and 4.1 along c). The plasmon is given for light polarised across c, where the crystal conducts best. With the transitions between bands, the lowest plasmon lies at 8.61 eV, where that polarisation's ε₁ rises through zero and ε₂, with the free electrons' part, is 1.7. By axis, the lowest plasmons are: none under 8 eV across c and 3.51 eV along c.", "Up to 8 eV, the mean ε₂ of the transitions between bands has a local peak of 5.1 at 4.0 eV. For light polarised across c, the ε₂ of the transitions between bands is already over 1 at 0.3 eV, the lowest energy that is looked at, so no onset is given. A clear window, in which it stays under 1 just above the plasmon, is looked for only where the plasmon lies under 5 eV.", "At 633 nm, depending on the polarisation, it reflects 69% across c and 76% along c, a contrast of 7 points.", "Between 0.5 and 5 eV, a small sphere of it in water absorbs with its most prominent peak at 3.39 eV, where its cross-section for each volume is 90 μm² per μm³ and ε is −3.3 + 3.6i for the polarisation that absorbs most. The sphere's plasmon needs ε₁ near −3.5 and a small ε₂.", "From 3.51 eV to 4.52 eV, ε₁ is negative for one polarisation and positive for another. But to count as hyperbolic it has to be larger in size than ε₂ in both, and no such range is 0.05 eV wide. Within that stretch it comes nearest at 3.64 eV, where ε is −1.3 + 3.6i across c and 1.1 + 3.1i along c."]}, "run_times": {"this_property": ["r²SCAN single point with independent-particle optics (10 atoms, 256 k-points, 128-point k-mesh for the optics, 154 bands, k·p interpolation between the k-points): 2.9 min on 4 vCPUs (Intel Xeon)."]}}